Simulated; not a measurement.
{"formula": "Sr2LaFe3O9", "space_group": "P-3m1", "property": "a calculation that gave no result", "of": {"calculation": "spin-polarised G₀W₀", "settings": {"start": "HSE06"}}, "method": {"name": "spin-polarised G₀W₀, for the crystal as relaxed in r²SCAN+U (U = 2.5 eV on Fe)", "program": "VASP 6.6.1"}, "notes": ["The remaining notes are on the crystal's structure and ground state.", "In our tests on oxides, the gap in r²SCAN with a U missed measured ones by 0.5 eV on average, and was about as often too wide as too narrow.", "r²SCAN+U can choose the wrong magnetic order, or give one to a crystal that really has none."], "caution": "The crystal's structure or ground state is in some doubt; see the notes after the results.", "structure": {"cell": {"a": 5.478, "c": 6.712}, "sites": [["Sr", "2d", "1/3", "2/3", 0.3353], ["La", "1a", 0, 0, 0], ["Fe", "1b", 0, 0, 0.5], ["Fe", "2d", "1/3", "2/3", 0.8296], ["O", "3e", 0.5, 0, 0], ["O", "6i", 0.1655, 0.8345, 0.675]], "relaxed_in": "r²SCAN+U (U = 2.5 eV on Fe)", "starting_structure": "a calculated one from the Materials Project"}, "ground_state": {"method": "r²SCAN+U", "program": "our DFT code", "energy_above_hull_meV_per_atom": 2, "magnetic_order": "antiferromagnetic", "kind_of_order_is_decided_in_this_method": false}, "notes_on_the_results": {"notes": ["In so large a cell the basis's effect is found with parallel spins, and with those r²SCAN+U left no gap.", "The remaining notes are on the crystal's structure and ground state.", "The magnetic order is undecided, since a last start reached a state below the one that is given, and no other orders were tried there.", "Relaxed from bonds that are long and short in turn from ion to ion, which the starting structure's symmetry forbids, the crystal reaches a state with opposed spins that lies 15.6 meV per Fe below the state that is given, with a gap of about 0.3 eV. That shifts atoms by up to 0.21 Å, and the gain includes any tilts or other moves that come with it. So it would distort, and the values are the undistorted crystal's.", "In its magnetic order, a distortion shifts atoms by up to 0.04 Å, which is averaged out in the structure that is given."]}, "run_times": {"this_calculation": ["VASP, ground state for G₀W₀, unfinished (15 atoms, 4 k-points): 3.4 min on 16 vCPUs (AMD EPYC)."]}}